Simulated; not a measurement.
{"formula": "CaIn2As2", "space_group": "R-3m", "property": "electric field gradients and quadrupole couplings", "method": {"name": "r²SCAN+rVV10", "program": "dft", "known_error": "In our tests on 74 crystals, 83 quadrupole couplings of various elements lay typically 10% from the measured ones, and within 25% four times in five, though small ones can be far off."}, "notes": ["The gradients are for atoms at rest. Vzz is the tensor's principal value of largest size. A coupling is the size of eQVzz/h, for the isotope's tabulated quadrupole moment Q (Stone, IAEA, INDC(NDS)-0833, 2021).", "Spin–orbit coupling is left out, which can move the gradients at and beside In. In our tests it moved some heavy elements' by next to nothing, and Bi's in Bi₂Se₃ by over half."], "caution": "The crystal's structure or ground state is in some doubt; see the notes after the results.", "values": {"sites": {"Ca": {"Vzz_1e21_V_per_m2": 0.52, "asymmetry": 0.0, "isotope": "43Ca", "quadrupole_coupling_size_MHz": 0.51, "highest_NQR_line_MHz": 0.109}, "In": {"Vzz_1e21_V_per_m2": -10.5, "asymmetry": 0.0, "isotope": "115In", "quadrupole_coupling_size_MHz": 195, "highest_NQR_line_MHz": 32.5}, "As": {"Vzz_1e21_V_per_m2": -5.51, "asymmetry": 0.0, "Vzz_axis": "along c", "isotope": "75As", "quadrupole_coupling_size_MHz": 41.4, "highest_NQR_line_MHz": 20.7}}}, "structure": {"cell": {"a": 4.161, "c": 26.511}, "sites": [["Ca", "3a", 0, 0, 0], ["In", "6c", 0, 0, 0.4476], ["As", "6c", 0, 0, 0.265]], "relaxed_in": "r²SCAN+rVV10", "starting_structure": "a calculated one from the Alexandria database"}, "ground_state": {"method": "r²SCAN+rVV10", "program": "dft", "energy_above_hull_meV_per_atom": 0, "magnetic_order": "none"}, "notes_on_the_results": {"notes": ["By Löwdin's projections, As's p orbital along the axis of Vzz holds 1.41 electrons, and the two across it 1.28 each on average. These counts move charge from anions to cations, so they compare only between sites with like neighbours, and to about 0.03 electron. In our tests an imbalance of under 0.2 electron followed the gradient poorly.", "The remaining notes are on the crystal's structure and ground state.", "In r²SCAN+rVV10, a gap as narrow as this crystal's is often half the real one, or less."]}, "run_times": {"this_property": ["r²SCAN+rVV10 single point with electric field gradients (5 atoms, 392 k-points): 9 s on 4 vCPUs (AMD EPYC).", "r²SCAN+rVV10 single point (5 atoms, 392 k-points): 12 s on 4 vCPUs (AMD EPYC).", "Together these used 84 vCPU-seconds."]}}